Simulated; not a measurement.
{"formula": "MgMnVF6", "space_group": "P4_2nm", "property": "relaxed structure and formation energy", "method": {"name": "r²SCAN+U (U = 1.7 eV on Mn and 1 eV on V)", "program": "dft", "known_error": "On oxides and halides with a U in our tests, it missed measured formation enthalpies by 0.03 eV per atom and volumes by 1% on average. Its competing phases and elements may have used any of our builds. Put on one zero, their energies agreed within 0.13 meV per atom in nine of ten, but about one magnetic run in fifty ended in another state."}, "notes": ["A learned potential took the relaxation's first steps, and DFT finished it. No distortion of lower symmetry was looked for, except any that an order of spins or orbitals brings, so the crystal may be unstable against one.", "The hull is built from a list of measured and predicted phases of these elements, in the same method. Most of those were relaxed by a learned potential and then loosely by DFT, which in a few left the potential's cell as it was.", "The energies of the metals with a U, and of O₂, F₂ and Cl₂, each have a shift that is fitted to measured formation enthalpies.", "In our tests on fluorides of Cr and Co, the method favoured the metal's higher valence by about 0.2 eV per metal atom, which bears on the energy above the hull.", "A label such as F1 counts that element's sites, in the structure's order.", "The formation energy is relative to hcp Mg, Mn's fitted energy, V's fitted energy and F₂'s fitted energy.", "Our list of phases has no other structure of this formula, so none was compared.", "In our tests on five chlorides and bromides, the gap in r²SCAN with a U was up to 1.5 eV too narrow. We have tested no fluoride, whose gap may be several eV too narrow.", "r²SCAN+U can choose the wrong magnetic order, or give one to a crystal that really has none."], "structure": {"cell": {"a": 4.783, "c": 9.566}, "sites": [["Mg", "2a", 0, 0, 0], ["Mn", "2a", 0, 0, 0.3334], ["V", "2a", 0, 0, 0.6658], ["F", "4c", 0.1897, 0.1897, 0.8395], ["F", "4c", 0.1932, 0.1932, 0.1576], ["F", "4c", 0.2057, 0.2057, 0.5018]], "relaxed_in": "r²SCAN+U (U = 1.7 eV on Mn and 1 eV on V)", "before_relaxation": {"source": "a calculated one from the Alexandria database", "space_group": "P4_2nm", "cell": {"a": 4.858, "c": 9.736}, "sites": [["Mg", "2a", 0, 0, 0], ["Mn", "2a", 0, 0, 0.3332], ["V", "2a", 0, 0, 0.666], ["F", "4c", 0.1899, 0.1899, 0.8401], ["F", "4c", 0.1919, 0.1919, 0.1583], ["F", "4c", 0.2048, 0.2048, 0.5008]]}}, "values": {"formation_energy_eV_per_atom": -3.262, "energy_above_hull_meV_per_atom": 5, "band_gap_eV": 2.36, "gap_is_direct": false, "least_direct_gap_eV": 2.58, "density_g_per_cm3": 3.71, "volume_Å3_per_atom": 12.16, "magnetic_order": "ferrimagnetic", "kind_of_order_is_decided_in_this_method": true, "net_moment_μB_per_formula_unit": 2.0, "dimensions_of_bonding": 3, "is_polar": true, "nearest_neighbours_Å": {"Mg–F": 1.99, "V–F": 2.08, "Mn–F": 2.1}, "neighbours": {"Mg": "6 F (2 at 1.99 and 4 at 2.00 Å) [MgF₆ octahedron, angles 80 to 99°]", "Mn": "6 F (2 at 2.10 and 4 at 2.13 Å) [MnF₆ octahedron, angles 76 to 101°]", "V": "6 F (2 at 2.08 and 4 at 2.10 Å) [VF₆ octahedron, angles 75 to 101°]", "F1": "1 Mg at 2.00 Å, 1 V at 2.10 Å and 1 Mn at 2.10 Å", "F2": "1 Mg at 2.00 Å, 1 V at 2.08 Å and 1 Mn at 2.13 Å", "F3": "1 Mg at 1.99 Å, 1 V at 2.10 Å and 1 Mn at 2.13 Å"}, "shortest_distances_of_other_pairs_Å": {"Mn–V": 3.18, "Mg–Mn": 3.19, "Mg–V": 3.2}, "lowest_mixture_of_other_formulas": [{"formula": "MgF2", "space_group": "P4_2/mnm", "share_of_atoms": 0.333, "formation_energy_eV_per_atom": -3.849, "structure_is_from": "the Materials Project"}, {"formula": "MnF2", "space_group": "P4_2/mnm", "share_of_atoms": 0.333, "formation_energy_eV_per_atom": -2.953, "structure_is_from": "the Materials Project"}, {"formula": "VF2", "space_group": "P4_2/mnm", "share_of_atoms": 0.333, "formation_energy_eV_per_atom": -2.998, "structure_is_from": "the Materials Project"}], "energy_above_that_mixture_meV_per_atom": 5}, "notes_on_the_results": {"notes": ["Through its 6 F, Mg shares edges with 1 Mn and 1 V, and corners with 4 Mn and 4 V. Through its 6 F, Mn shares edges with 1 Mg and 1 V, and corners with 4 Mg and 4 V. Through its 6 F, V shares edges with 1 Mg and 1 Mn, and corners with 4 Mg and 4 Mn.", "The relaxed crystal is itself among the listed phases, one from Alexandria.", "Occupations of the d shells' natural orbitals, out of 1 for each spin, with U = 1.7 eV on Mn and 1 eV on V: Mn, majority 1.00 × 4, 0.99 and minority 0.07 × 2, 0.02 × 3; V, majority 1.00 × 2, 0.99, 0.11, 0.10 and minority 0.10, 0.09, 0.04, 0.03 × 2.", "The band gap runs from the top of the valence bands at Γ in the minority spin to the bottom of the conduction bands at Γ in the other. The least direct gap within one spin lies at Γ."]}, "run_times": {"relaxation_and_ground_state": ["The learned potential PET-OMat, first guess at the structure, which DFT may not use (18 atoms): 6 s on 4 vCPUs (Intel Xeon).", "r²SCAN+U single point, 15 runs (spin-polarised): from 11 s (18 atoms, 32 k-points, light settings) to 41 s (18 atoms, 192 k-points) on 4 vCPUs (AMD EPYC), summing to 4.6 min.", "r²SCAN+U single point, 7 runs (spin-polarised): from 11 s (36 atoms, 16 k-points, light settings) to 29 s (36 atoms, 100 k-points) on 16 vCPUs (AMD EPYC), summing to 1.8 min.", "r²SCAN+U relaxation, 3 runs (spin-polarised): from 19 s (18 atoms, 75 k-points, 5 steps) to 52 s (36 atoms, 100 k-points, 4 steps) on 16 vCPUs (AMD EPYC), summing to 96 s.", "r²SCAN+U single point with band energies, 2 runs (18 atoms, 200 k-points, spin-polarised): 18 s (bands at 3 k-points) and 20 s (bands at 46 k-points) on 16 vCPUs (AMD EPYC).", "Together these used 84 vCPU-minutes."]}}